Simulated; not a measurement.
{"formula": "InGaN2", "space_group": "Pmc2_1", "property": "point defect", "of": {"defect": "In vacancy"}, "method": {"name": "r²SCAN supercell at one k-point, searched from several starting structures in PBEsol, corrected for its size, and set against HSE06's band edges", "program": "VASP 6.6.1, with our DFT code for the band edges and the permittivity, and pydefect 0.10.1 for the correction", "known_error": "This sort of defect wasn't checked systematically, but donors' levels deeper than 0.1 eV were 0.4 eV from measured ones on average, and anion vacancies' 0.6 eV; formation energies were 0.5 eV off for Schottky and Frenkel pairs, nearly all in halides, and a like calculation of neutral oxygen vacancies was 0.8 eV off."}, "notes": ["Charges from +3 to −3 were calculated, in a supercell of 64 atoms whose images lie 10.4 Å apart. There, at one mean-value k-point, away from Γ, VASP relaxed 48 defect structures with PBEsol, and then, with r²SCAN, the best at each charge that the defect held. A relaxation stops, often at its first step in the second functional, once it is predicted to gain under 4 meV more in the first or 8 meV in the second, and that gain is counted. One that runs out of steps may have up to 50 meV left. The size correction (after Kumagai and Oba) uses a static permittivity of 11.2 to 12.4 by axis."], "caution": "Some of these results are doubtful; see the notes after them.", "structure": {"cell": {"a": 3.344, "b": 5.855, "c": 5.452}, "sites": [["In", "2a", 0, 0.1736, 0], ["Ga", "2b", 0.5, 0.3394, 0.499], ["N", "2a", 0, 0.1838, 0.6014], ["N", "2b", 0.5, 0.3573, 0.1423]], "relaxed_in": "r²SCAN", "starting_structure": "an ordered model of a disordered alloy, made by putting other elements into a structure from the Materials Project or the Crystallography Open Database and relaxing it with the learned potential PET-OMat"}, "values": {"host_band_gap_eV": 1.59, "stable_charges": null, "transition_levels": [{"charges": "+3/+1", "above_valence_band_eV": null, "below_conduction_band_eV": null}, {"charges": "+1/0", "above_valence_band_eV": null, "below_conduction_band_eV": null}, {"charges": "0/-1", "above_valence_band_eV": 1.17, "below_conduction_band_eV": 0.42}, {"charges": "-1/-2", "above_valence_band_eV": 1.56, "below_conduction_band_eV": 0.02}], "formation_energy_with_fermi_level_at_valence_band_top_eV": {"+3": 3.96, "+2": 4.71, "+1": null, "0": 5.98, "-1": 7.15, "-2": 8.71, "-3": 10.79}, "formation_energy_with_fermi_level_in_mid_gap_eV": null, "growth_for_these_energies": {"chemical_potentials_from_elements_at_0_K_eV": {"In": 0.0}, "in_equilibrium_with": ["the phases into which the crystal would decompose, in its place", "elemental In", "solid InN from the Materials Project"]}, "unpaired_electrons": {"+3": 0, "+1": 0, "0": 3, "-1": 2, "-2": 1}, "capture_of_a_carrier": {"charge_before": 3, "captures": "electron", "zero_phonon_line_eV": 0.84, "relaxation_energy_eV": 0.46, "mean_phonon_energy_meV": 65, "huang_rhys_factor": 7.0, "classical_barrier_to_nonradiative_capture_eV": 0.08, "emission_peak_if_radiative_eV": null, "emission_width_at_300_K_eV": null}}, "ground_state": {"method": "r²SCAN", "program": "our DFT code", "energy_above_hull_meV_per_atom": 33, "magnetic_order": "none"}, "notes_on_the_results": {"notes": ["Aligned by the mean electrostatic potential, HSE06's valence-band top lies 0.52 eV below r²SCAN's, and its conduction-band bottom 0.21 eV above r²SCAN's, whose gap is 0.86 eV with the supercell's settings. Unless it is said below, a deep level stays put while those edges move, so its depth changes by that edge's shift.", "At a charge of −2, with one unpaired electron and 76% of the atoms' spin on two N, its 4 nearest N (at first 2.13 to 2.17 Å away) move by 0.1 to 0.4 Å outwards. At a charge of −1, with two unpaired electrons and 77% of the atoms' spin on three N, its 4 nearest N (at first 2.13 to 2.17 Å away) move about 0.15 Å outwards. At a charge of 0, with three unpaired electrons and 79% of the atoms' spin on four N, its 4 nearest N (at first 2.13 to 2.17 Å away) move about 0.15 Å outwards. At a charge of +3, one N atom nearby moves 2.9 Å, into the empty site, and then has 3 N at 1.36 to 1.39 Å.", "At a charge of +1 it or the atoms near it can rearrange, but the best such structure that was found misses being stable by 0.25 eV where it comes nearest: one N atom nearby moves 1.3 Å, and then has 1 N at 1.26 Å, while one other N atom moves 1.2 Å.", "By these energies the crystal can't form from N₂ at 1000 K and 1 bar (−1.03 eV for N), so, of the growths that its competing phases allow, the one that needs the least of that gas is taken, whether or not it is the best. These energies put the crystal 33 meV per atom above its competing phases of other formulas, so it is taken as level with them, which narrows the chemical potentials' range or fixes them.", "At a charge of +3 the defect can capture an electron from the conduction-band bottom, which frees 0.84 eV. The atoms then move, by 2.3 amu^½ Å in mass-weighted distance, and give 0.46 eV to phonons, so the emission peaks at 0.38 eV. Of that relaxation, 0.09 eV is the correction for the cell's size, mostly for the ions' polarisation beyond it. The motion and its forces are only those within the cell. By the forces that set off that motion, the phonons' mean energy is 65 meV, and so the Huang–Rhys factor is 7.0. That makes the band 0.41 eV wide at half its height in the cold, and 0.44 eV at 300 K. The two states' parabolas cross 0.08 eV up, which is the classical barrier to capture without light. Any error in HSE06's gap passes into these energies. This capture is at the level (+3/+2), 0.75 eV above the valence-band top and 0.84 eV below the conduction-band bottom. That isn't among the levels above, since the state at a charge of +2 misses being stable by 0.07 eV where it comes nearest. In that state, with one unpaired electron and 47% of the atoms' spin on one N, one N atom nearby moves 2.8 Å, into the empty site, and then has 3 N at 1.43 to 1.46 Å. Stiff modes rule the phonons' mean energy, so the Huang–Rhys factor is a lower bound. By these energies so much of what the capture frees goes to phonons that it would hardly give light, so its peak and width are only for information. In our tests in GaN, this method's emission peaks were 0.15 to 0.9 eV too low.", "At a charge of −1 or above, the vacancy's holes can bond the anions around it in many ways. So further starting structures brought those anions together, or moved one towards the empty site. The most promising new structures, if any, were also relaxed in r²SCAN, and count where it finds them clearly lower. A still lower one isn't ruled out. That near the conduction-band bottom, and at so high a charge, (−1/−2) may not lie in the gap at all, given the error of the correction for the cell's size.", "The closed shell at a charge of +1 came out unstable beside a stable open one, from whose structure it wasn't started. So a lower form or spin of it may have been missed, and its energy and levels aren't settled. That charge may be the lowest in mid-gap, so the energy there isn't settled. With the Fermi level at the valence-band top, Ga on In's site and a distant vacancy of Ga together cost 0.9 eV less, so there this vacancy may turn into such a pair. The closed shell at a charge of −3 didn't come out stable, but may be, since in r²SCAN the size correction and the valence-band top's move to HSE06's come to over two thirds of its level's height.", "These numbers aren't settled, and are only for information. The charges that came out stable are +3, 0, −1 and −2. With the Fermi level at the valence-band top, the formation energy came out at 5.56 eV at a charge of +1. Counted from the valence-band top, the runs put the level (+3/0) at 0.68 eV. In mid-gap the formation energy came out at 5.98 eV.", "At a charge of −3, where it isn't stable, the last carriers may be the band's own, which only so small a cell holds near the defect. The size correction reaches 2.6 eV, so the energy at a charge of −3 is less sure. The level (−1/−2) lies inside r²SCAN's own conduction band, and would leave the gap if it moved with that edge to HSE06's. Each charge's spin was chosen at a k-point that splits degenerate levels, and in PBEsol unless another came close there, so a higher one may be the true one. At a charge of +3 it has in effect become N on In's site beside a vacancy of N. No barrier to that change was calculated, so a plain vacancy may persist, with other levels. Only the nearest neighbours are listed, so longer bonds may be left out.", "The remaining notes are on the crystal's structure and ground state.", "At its size, the gap in r²SCAN is typically 20 to 40% too narrow, by our tests, and can be under half the real one."]}, "run_times": {"this_property": ["Our DFT code, r²SCAN single point (8 atoms, 90 k-points): 5 s on 4 vCPUs (AMD EPYC).", "Our DFT code, HSE06 single point (8 atoms, 160 k-points): 19 s on 16 vCPUs (AMD EPYC).", "Our DFT code, r²SCAN single point with band energies (8 atoms, 250 k-points, bands at 4 k-points): 8 s on 4 vCPUs (AMD EPYC).", "Our DFT code, r²SCAN DFPT Γ-point phonons, permittivity and Born charges with their ground state (8 atoms, 224 k-points, further k-points of its own for the field's response): 33 s on 16 vCPUs (AMD EPYC).", "pydefect, finite-size charge corrections, 55 runs: 1 to 3 s each on 4 vCPUs, summing to 2.5 min.", "Its runs, timed or not, include those on the perfect crystal, and any on an element, but not those behind its hull of competing phases."]}}